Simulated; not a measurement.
{"material": "amorphous Fe₄₀Ni₃₉Hf₁₁B₁₀", "nominal_atomic_percent": {"B": 10.0, "Fe": 40.0, "Hf": 11.0, "Ni": 39.0}, "how_its_cells_were_made": "The learned potential PET-OMat-S 1.0 cooled 4 melts of about 100 atoms (starting temperature 4000 to 4300 K) at 110 to 120 K/ps, with its pressure corrected to DFT's, to 45% of their starting temperature, and then to 300 K in a few ps. VASP, in r²SCAN at one k-point, with collinear spin from a ferromagnetic start, then relaxed each glass's atoms and volume at 0 K. So fast a quench leaves more disorder than a real glass has, and the composition may really crystallise or unmix.", "cell": "Number 1 of 4. One cell's values scatter about the glass's.", "atoms_in_the_cell": {"B": 10, "Fe": 40, "Hf": 11, "Ni": 39}, "structure": {"method": "A learned potential's quench, relaxed in r²SCAN by VASP.", "cubic_cell_side_angstrom": 10.574, "positions_angstrom": {"B": [[10.12, 1.32, 6.87], [8.34, 6.07, 7.69], [2.6, 5.74, 4.34], [5.15, 8.28, 4.28], [9.56, 2.5, 4.02], [3.2, 1.08, 9.46], [10.33, 6.13, 2.79], [4.17, 6.28, 7.69], [6.57, 8.72, 7.36], [10.21, 10.19, 2.96]], "Fe": [[2.29, 9.67, 9.72], [10.34, 0.75, 4.77], [3.91, 5.52, 5.83], [3.75, 2.51, 5.93], [5.05, 7.66, 6.25], [3.99, 3.67, 1.56], [4.81, 7.99, 8.59], [6.56, 9.56, 5.35], [2.12, 4.43, 10.57], [2.04, 8.49, 1.83], [7.5, 5.81, 9.7], [5.72, 4.23, 5.24], [2.55, 2.78, 8.38], [2.24, 7.2, 9.75], [6.27, 5.65, 7.39], [4.85, 1.69, 7.95], [8.87, 5.71, 1.3], [6.83, 9.07, 9.42], [4.15, 8.36, 0.19], [8.07, 5.05, 5.69], [6.84, 2.88, 6.83], [9.77, 1.62, 0.02], [4.48, 4.07, 7.62], [0.05, 8.31, 10.57], [10.36, 1.67, 2.31], [5.44, 10.35, 3.36], [7.41, 5.11, 3.09], [0.96, 10.1, 6.4], [8.77, 7.75, 8.69], [1.67, 4.88, 2.72], [0.66, 10.4, 0.93], [6.49, 4.18, 0.97], [3.36, 3.84, 4.05], [6.1, 6.97, 0.82], [8.66, 3.66, 10.23], [1.6, 1.93, 10.48], [8.27, 7.88, 0.4], [0.55, 0.59, 8.62], [1.01, 8.98, 4.25], [6.79, 0.4, 7.72]], "Hf": [[3.53, 0.35, 1.28], [3.49, 10.16, 5.05], [7.1, 1.24, 10.38], [8.93, 9.79, 7.07], [10.43, 5.73, 9.26], [7.78, 0.82, 3.17], [1.43, 4.41, 6.06], [4.66, 5.42, 9.9], [7.29, 8.15, 2.92], [2.26, 7.66, 6.88], [4.81, 5.91, 3.07]], "Ni": [[4.45, 2.55, 10.16], [9.76, 3.07, 6.01], [10.12, 8.1, 2.42], [0.19, 3.18, 8.56], [5.78, 1.4, 5.18], [7.9, 7.52, 6.39], [8.56, 4.18, 7.93], [0.78, 6.35, 1.08], [8.85, 10.0, 1.42], [9.01, 6.75, 4.25], [2.44, 5.31, 8.23], [10.35, 8.0, 6.04], [2.84, 0.3, 7.65], [5.75, 3.28, 3.18], [4.44, 8.44, 2.43], [0.85, 6.55, 4.39], [3.12, 7.64, 4.35], [1.41, 1.86, 6.48], [10.06, 5.85, 6.63], [9.15, 10.07, 9.62], [3.8, 1.63, 3.54], [6.47, 6.6, 4.81], [8.18, 1.15, 5.78], [1.7, 0.39, 3.18], [8.73, 1.78, 8.29], [6.49, 3.5, 9.1], [8.39, 3.1, 2.01], [0.44, 8.63, 8.35], [3.18, 6.33, 1.26], [0.07, 3.84, 1.03], [2.04, 2.57, 2.07], [9.02, 9.27, 4.41], [7.75, 3.12, 4.47], [9.84, 4.46, 3.75], [5.63, 1.61, 1.7], [6.17, 9.7, 1.1], [4.84, 9.87, 7.19], [1.11, 2.66, 4.2], [4.82, 10.45, 9.59]]}}, "density": {"method": "The volume that VASP's r²SCAN gave after the learned potential's quench.", "known_error": "Against 31 measured amorphous metals it was 3% high on average, and its root-mean-square error in a change was 9%.", "g_per_cm3": 9.26}}